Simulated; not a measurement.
{"formula": "LaBiO3", "space_group": "R3c", "property": "electric field gradients and quadrupole couplings", "method": {"name": "r²SCAN", "program": "dft", "known_error": "In our tests on 74 crystals, 83 quadrupole couplings of various elements lay typically 10% from the measured ones, and within 25% four times in five, though small ones can be far off."}, "notes": ["The gradients are for atoms at rest. Vzz is the tensor's principal value of largest size. A coupling is the size of eQVzz/h, for the isotope's tabulated quadrupole moment Q (Stone, IAEA, INDC(NDS)-0833, 2021, and for Bi arXiv:2503.19488). The gradients are calculated with harder PAW data than usual, which can change the gradients at elements other than Bi by about a tenth.", "Spin–orbit coupling is left out, which can move the gradients at and beside Bi. In our tests it moved some heavy elements' by next to nothing, and Bi's in Bi₂Se₃ by over half.", "The remaining notes are on the crystal's structure and ground state.", "With spin–orbit coupling a gap in r²SCAN is usually too narrow, so it needn't be nearer the real one than the gap without."], "values": {"sites": {"La": {"Vzz_1e21_V_per_m2": 18.3, "asymmetry": 0.0, "isotope": "139La", "quadrupole_coupling_size_MHz": 91.3, "highest_NQR_line_MHz": 19.6}, "Bi": {"Vzz_1e21_V_per_m2": -48.2, "asymmetry": 0.0, "Vzz_axis": "along c", "isotope": "209Bi", "quadrupole_coupling_size_MHz": 492, "highest_NQR_line_MHz": 82.0}, "O": {"Vzz_1e21_V_per_m2": 6.04, "asymmetry": 0.26, "isotope": "17O", "quadrupole_coupling_size_MHz": 3.74, "highest_NQR_line_MHz": 1.11}}}, "structure": {"cell": {"a": 6.343, "c": 14.748}, "sites": [["La", "6a", 0, 0, 0], ["Bi", "6a", 0, 0, 0.2247], ["O", "18b", 0.0137, 0.27, 0.1279]], "relaxed_in": "r²SCAN", "starting_structure": "a calculated one from the Materials Project"}, "ground_state": {"method": "r²SCAN", "program": "dft", "energy_above_hull_meV_per_atom": 83, "magnetic_order": "none"}, "notes_on_the_results": {"notes": ["By Löwdin's projections, Bi's p orbital along the axis of Vzz holds 0.67 electrons, and the two across it 0.53 each on average. These counts move charge from anions to cations, so they compare only between sites with like neighbours, and to about 0.03 electron. In our tests an imbalance of under 0.2 electron followed the gradient poorly.", "The remaining notes are on the crystal's structure and ground state.", "Without spin–orbit coupling, a wide gap in r²SCAN of an oxide of Bi is typically within about 10% of the measured edge of absorption."]}, "run_times": {"this_property": ["r²SCAN single point with electric field gradients (10 atoms, 6×6×6 k-mesh, 800 eV cutoff): 24 s on 4 vCPUs (AMD EPYC).", "r²SCAN single point (10 atoms, 6×6×6 k-mesh): 16 s on 4 vCPUs (AMD EPYC).", "Together these used 2.7 vCPU-minutes."]}}